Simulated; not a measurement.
{"formula": "C14H10N6S4Zn", "space_group": "P2_12_12", "property": "relaxed structure and formation energy", "method": {"name": "r²SCAN+rVV10", "program": "dft", "known_error": "On molecular and organic crystals with hydrogen in our tests, none with a Hubbard U, it put 14 formation energies 0.1 eV per atom below their measured enthalpies, and made volumes 5% too small, on average. Its competing phases and elements may have used any of our builds. Put on one zero, their energies agreed within 0.13 meV per atom in nine of ten, but about one magnetic run in fifty ended in another state."}, "notes": ["The hull is built from a list of measured and predicted phases of these elements, in the same method. Most of those were relaxed by a learned potential and then loosely by DFT, which in a few left the potential's cell as it was.", "The formation energy leaves out zero-point energy, which matters with so much hydrogen, and in our tests those of compounds rich in N–H bonds lay 0.06 to 0.19 eV per atom below their measured enthalpies.", "The cohesive energy is relative to free atoms, and not to free molecules.", "An organic compound can lie far above the hull and still keep, since its bonds change only over high barriers.", "The groups are judged by their atoms' distances, and leave out bonds to metals.", "A label such as C1 counts that element's sites, in the structure's order.", "The formation energy is relative to hcp Zn, graphite, N₂ molecules, H₂ molecules and orthorhombic S₈.", "Our list of phases has no other structure of this formula, so none was compared."], "caution": "Some of these results are doubtful; see the notes after them.", "values": {"formation_energy_eV_per_atom": 0.01, "energy_above_hull_meV_per_atom": 227, "cohesive_energy_eV_per_atom": 4.96, "band_gap_eV": 1.86, "gap_is_direct": true, "least_direct_gap_eV": 1.86, "density_g_per_cm3": 1.73, "volume_Å3_per_atom": 12.52, "magnetic_order": "none", "covalent_groups_of_non_metals_per_formula_unit": {"C10H10N2": 1, "CNS": 4}, "dimensions_of_bonding": 0, "is_polar": false, "nearest_neighbours_Å": {"N–H": 1.03, "C–H": 1.08, "C–N": 1.17, "C–C": 1.38, "C–S": 1.62, "Zn–N": 1.94}, "neighbours": {"Zn": "4 N (2 at 1.94 and 2 at 1.96 Å) [ZnN₄ tetrahedron]", "C1 and C5": "1 H at 1.08 Å and 2 C at 1.38 to 1.39 Å (C–C–C 119°)", "C2": "3 C (2 at 1.39 and 1 at 1.47 Å)", "C3 and C6": "1 N at 1.17 Å and 1 S at 1.62 Å (N–C–S 179°)", "C4 and C7": "1 H at 1.08 to 1.09 Å, 1 N at 1.34 Å and 1 C at 1.38 Å (N–C–C 119°)", "N1 and N2": "1 C at 1.17 Å and 1 Zn at 1.94 to 1.96 Å (C–N–Zn 160 to 171°)", "N3": "1 H at 1.03 Å and 2 C at 1.34 Å (C–N–C 123°)", "H1, H2, H3 and H5": "1 C at 1.08 to 1.09 Å", "H4": "1 N at 1.03 Å, facing 1 S at 2.25 Å (N–H···S 153°)", "S1 and S2": "1 C at 1.62 Å"}, "lowest_mixture_of_other_formulas": [{"formula": "C3H6N6", "space_group": "P2_1/c", "share_of_atoms": 0.333, "formation_energy_eV_per_atom": -0.23}, {"formula": "C", "share_of_atoms": 0.333}, {"formula": "(NH4)2S5", "space_group": "P2_1/c", "share_of_atoms": 0.25, "formation_energy_eV_per_atom": -0.3, "structure_is_from": "the Materials Project"}, {"formula": "ZnS", "space_group": "F-43m", "share_of_atoms": 0.057, "formation_energy_eV_per_atom": -0.973, "structure_is_from": "the Materials Project"}, {"formula": "(NH4)2S", "space_group": "Fm-3m", "share_of_atoms": 0.026, "formation_energy_eV_per_atom": -0.377, "structure_is_from": "OQMD"}], "energy_above_that_mixture_meV_per_atom": 227}, "structure": {"cell": {"a": 12.85, "b": 12.652, "c": 5.391}, "sites": [["Zn", "2a", 0, 0, 0.1842], ["C", "4c", 0.0343, 0.3807, 0.132], ["C", "4c", 0.0365, 0.4551, 0.9413], ["C", "4c", 0.0817, 0.8233, 0.8363], ["C", "4c", 0.1022, 0.2967, 0.1247], ["C", "4c", 0.109, 0.4448, 0.7505], ["C", "4c", 0.17, 0.0547, 0.5684], ["C", "4c", 0.1766, 0.3604, 0.7536], ["N", "4c", 0.047, 0.8834, 0.9802], ["N", "4c", 0.1107, 0.0511, 0.4029], ["N", "4c", 0.1705, 0.2893, 0.9375], ["H", "4c", 0.0225, 0.6151, 0.2801], ["H", "4c", 0.1033, 0.2334, 0.2596], ["H", "4c", 0.1153, 0.5029, 0.6039], ["H", "4c", 0.217, 0.2228, 0.9279], ["H", "4c", 0.2362, 0.3465, 0.6144], ["S", "4c", 0.1294, 0.7381, 0.6433], ["S", "4c", 0.2468, 0.5581, 0.206]], "relaxed_in": "r²SCAN+rVV10", "before_relaxation": {"source": "a measured one from the Crystallography Open Database", "space_group": "P2_12_12", "cell": {"a": 12.895, "b": 13.008, "c": 5.458}, "sites": [["Zn", "2a", 0, 0, 0.182], ["C", "4c", 0.0326, 0.3817, 0.1267], ["C", "4c", 0.0363, 0.4563, 0.9456], ["C", "4c", 0.08, 0.8297, 0.8363], ["C", "4c", 0.1014, 0.3008, 0.124], ["C", "4c", 0.1099, 0.4487, 0.7629], ["C", "4c", 0.1683, 0.0592, 0.5569], ["C", "4c", 0.178, 0.3666, 0.767], ["N", "4c", 0.0491, 0.8865, 0.9786], ["N", "4c", 0.1104, 0.0505, 0.3989], ["N", "4c", 0.1692, 0.2949, 0.9373], ["H", "4c", 0.017, 0.6137, 0.2579], ["H", "4c", 0.099, 0.2468, 0.2435], ["H", "4c", 0.112, 0.4982, 0.6323], ["H", "4c", 0.2067, 0.2354, 0.9411], ["H", "4c", 0.2319, 0.3608, 0.6462], ["S", "4c", 0.1265, 0.7452, 0.6435], ["S", "4c", 0.2487, 0.5687, 0.2168]]}}, "measured": ["Measured at an unlisted temperature: a = 12.895 Å, b = 13.008 Å and c = 5.458 Å (Chen et al., Journal of the Chemical Society, Dalton Transactions, 2000; COD 7009478). The relaxed volume is 4.3% smaller. In the measured cell, the relaxed fractional coordinates put every atom but H within 0.16 Å of its measured place, and every H within 0.26 Å. A measured place of H is often rough, above all where it was found with X-rays, which hardly see H and put it too near the atom that it is bonded to. One C atom's nearest N in the measured crystal lies at 1.14 Å, and in the relaxed one those two lie 1.17 Å apart. Either the calculation or the measurement may be at fault, since published coordinates are often much less sure than the cell."], "notes_on_the_results": {"notes": ["DFT reaches this structure both by itself and after a learned potential has taken the relaxation's first steps. No distortion of lower symmetry was looked for, except any that an order of spins or orbitals brings, so the crystal may be unstable against one.", "The strongest bonds, judged by their lengths, form separate C₁₀H₁₀N₂ and ZnC₄N₄S₄ groups, and the shortest contact between those is H–S at 2.25 Å. Between atoms other than H it is C–N at 3.08 Å.", "No moments survive from a start with parallel spins.", "The band gap is direct, at the zone-boundary point k = (0, 0, 0.5). The conduction bands are as low at the zone-boundary point k = (0.5, 0.5, 0.5), to within 0.01 eV. Here k is in the reciprocal axes of the conventional cell.", "In our tests on crystals of molecules, so narrow a gap in r²SCAN+rVV10 was typically 25 to 40% narrower than HSE06's, which may itself be too narrow."]}, "run_times": {"relaxation_and_ground_state": ["The learned potential PET-MAD, first guess at the structure, which DFT may not use (70 atoms): 29 s on 4 vCPUs (AMD EPYC).", "r²SCAN+rVV10 single point, 2 runs (70 atoms, 12 k-points, spin-polarised): 15 to 16 s each on 16 vCPUs (AMD EPYC).", "r²SCAN+rVV10 relaxation, 4 runs (70 atoms): from 13 s (8 k-points, 5 steps) to 31 s (12 k-points, 11 steps) on 16 vCPUs (AMD EPYC), summing to 77 s.", "r²SCAN+rVV10 single point with band energies, 2 runs (70 atoms, 12 k-points): 23 s (bands at 17 k-points) and 36 s (bands at 52 k-points) on 16 vCPUs.", "Together these used 46 vCPU-minutes."]}}